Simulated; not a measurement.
{"formula": "Pd3Pt3Sn2", "space_group": "Pmmm", "property": "orbital make-up of the electronic states", "method": {"name": "r²SCAN, with Löwdin's projections of the states", "program": "our DFT code", "known_error": "In our tests on 61 crystals, our DFT code and VASP agreed within 0.05 eV on a centre and 1 point on a share nine times in ten, but another choice of orbitals often changes a share by 10 to 60% of itself, and typically moves a centre by 0.1 eV, or by 0.3 for an early metal's d and 0.7 for a metal's p."}, "notes": ["Our DFT code projects the states on free atoms' orbitals, made orthogonal by Löwdin's method, and our own script averages over energy, so counts and shares are approximate.", "A shell's centre is the mean energy of the middle 80% of its filled states, over all its element's atoms, and its marks are the means around their 10% and 90% points. Its count includes its share of the bonds, so a formally empty shell has one too.", "Energies are from the Fermi level, and states are counted down to −12 eV, or −17 for Sn 5s and Sn 5p. A shell may have gaps between its marks, so its centre is a mean and needn't be a level. Weight in a distant band can pull a mark far out, and the centre too.", "Densities of states are of both spins, and are converged to about 5%, except beside narrow peaks and in dips. Those at the Fermi level are averaged over about 0.1 eV, so beside a steep edge they take in its tail.", "The rest of the states lies in shells that aren't named, such as most elements' outer s, or in no orbital, as between the atoms. Most metals' empty p shells aren't projected on, so their neighbours' counts and shares take in part of that weight.", "These states are calculated without spin–orbit coupling, which would split Pt 5d and Sn 5p."], "values": {"filled_shells": {"Pd 4d": {"electrons_per_atom": 9.3, "centre_eV": -2.95, "lower_mark_eV": -5.1, "upper_mark_eV": -1.1}, "Pt 5d": {"electrons_per_atom": 9.1, "centre_eV": -3.18, "lower_mark_eV": -5.4, "upper_mark_eV": -1.0}, "Sn 5s": {"electrons_per_atom": 1.4, "centre_eV": -7.82, "lower_mark_eV": -10.1, "upper_mark_eV": -1.0}, "Sn 5p": {"electrons_per_atom": 2.4, "centre_eV": -4.85, "lower_mark_eV": -6.9, "upper_mark_eV": -1.9}}, "states_at_the_fermi_level_per_eV_per_atom": 0.22, "mean_states_per_eV_per_atom_in_ranges_from_the_fermi_level": {"−1.5 to 0 eV": 0.88, "−0.3 to 0 eV": 0.34, "0 to 0.3 eV": 0.15, "0 to 1.5 eV": 0.36}, "shares_at_the_fermi_level_percent": {"Pt 5d": 46, "Pd 4d": 36, "Sn 5p": 8, "the rest": 10}, "states_at_the_fermi_level_per_eV_per_atom_of_its_element": {"Pd 4d": 0.21, "Pt 5d": 0.27, "Sn 5s": 0.001, "Sn 5p": 0.067}}, "structure": {"cell": {"a": 4.006, "b": 4.027, "c": 8.004}, "sites": [["Pd", "1a", 0, 0, 0], ["Pd", "2s", 0.5, 0, 0.2498], ["Pt", "1c", 0, 0, 0.5], ["Pt", "1f", 0.5, 0.5, 0], ["Pt", "1h", 0.5, 0.5, 0.5], ["Sn", "2r", 0, 0.5, 0.2483]], "relaxed_in": "r²SCAN", "starting_structure": "a calculated one from the Materials Project"}, "ground_state": {"method": "r²SCAN", "program": "our DFT code", "energy_above_hull_meV_per_atom": 0, "magnetic_order": "none"}, "notes_on_the_results": {"notes": ["Within 1.5 eV of the Fermi level the density of states, per eV and atom and averaged over about 0.1 eV, is highest (1.74) at the lower end of that range. Within 1.5 eV of the Fermi level it is lowest (0.14) at +0.25 eV."]}, "run_times": {"this_property": ["Our DFT code, r²SCAN single point with density of states (8 atoms, 405 k-points, 2,048-point k-mesh for the density of states): 23 s on 16 vCPUs (AMD EPYC)."]}}